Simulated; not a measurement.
{"formula": "Fr5CuO2Se", "space_group": "P4/mmm", "property": "refractive index and optical absorption", "method": {"name": "r²SCAN+rVV10 by independent particles, moved to HSE06's gap, without excitons, local fields, phonons or spin–orbit coupling", "program": "dft", "known_error": "In our tests on 54 crystals with direct gaps over 1.2 eV, it missed the refractive index measured below the gap by 3% on average, while Abbe numbers were about a quarter too high, and absorption near the edge was often only half the measured."}, "notes": ["The onsets share the error of HSE06's gap. In our tests on 80 compounds of Cu or Ag, HSE06 missed the measured gap by 0.35 eV on average, and was usually too narrow.", "The remaining notes are on the crystal's structure and ground state.", "Nearly all the compounds of Fr from which the hull is built are copies of like elements' compounds, so a missing competing phase is likelier than usual.", "r²SCAN binds monovalent Cu in oxides too weakly against divalent Cu and the metal, by about 0.1 eV for each Cu atom in our test against measurement. So it makes Cu₂O unstable against CuO and Cu, though the real one is stable.", "r²SCAN+rVV10 puts Cu's and Ag's filled d levels too high, so such a compound's gap is typically 0.6 to 1.1 eV too narrow, and can close."], "caution": "Some of these results are doubtful; see the notes after them.", "values": {"refractive_index_at_long_wavelengths": 1.93, "electronic_permittivity": 3.72, "refractive_index_at_589_nm": 2.03, "refractive_index_at_589_nm_by_polarisation": {"across c": 2.02, "along c": 2.04}, "birefringence_at_long_wavelengths": 0.012, "birefringence_at_589_nm": 0.024, "abbe_number": null, "onset_of_direct_absorption_at_1_per_μm_eV": 3.03, "onset_above_band_gap_eV": 1.49, "onset_of_direct_absorption_at_10_per_μm_eV": 3.49, "direct_absorption_at_589_nm_per_μm": 0.044, "efficiency_of_an_ideal_solar_cell_0.5_μm_thick_by_direct_absorption_percent": 4.4}, "structure": {"cell": {"a": 5.958, "c": 9.51}, "sites": [["Fr", "1a", 0, 0, 0], ["Fr", "4i", 0, 0.5, 0.2668], ["Cu", "1b", 0, 0, 0.5], ["O", "2g", 0, 0, 0.3127], ["Se", "1c", 0.5, 0.5, 0]], "relaxed_in": "r²SCAN+rVV10", "starting_structure": "a guess, made by putting other elements into another crystal's structure, with its cell estimated from like compounds, by learned potentials and a fit to DFT's volumes"}, "ground_state": {"method": "r²SCAN+rVV10", "program": "dft", "energy_above_hull_meV_per_atom": 12, "magnetic_order": "none"}, "notes_on_the_results": {"notes": ["Every transition is moved up by 1.08 eV, which makes the least direct gap 1.55 eV, as in HSE06. That is also its band gap, to within 0.02 eV.", "The transition across r²SCAN+rVV10's least direct gap, at Γ, is forbidden or nearly so: its Kane energy 2|p|²/m is under 0.01 eV. The first transition at that point whose mean Kane energy is 1 eV or more lies 1.66 eV higher.", "Direct absorption that is under 1 per μm, but can still matter in a thick piece, begins at the least direct gap of 1.55 eV.", "Some polarisation reaches 1 per μm at 2.47 eV, and each has done so by 2.96 eV. But they don't all reach it at once until 3.19 eV. By axis, it is first reached at 2.95 eV across c and 2.47 eV along c.", "Up to 9 eV, the mean ε₂, smoothed by 0.1 eV, has peaks of 3.5 at 3.8 eV, 4.2 at 5.0 eV, 3.0 at 6.3 eV and 2.2 at 8.4 eV.", "Light of 589 nm lies above the direct gap, so the index there is the real part of a complex one, which we haven't tested and which can change fast with the wavelength. The mean index rises by 0.0855 from 656 to 486 nm, for an Abbe number of 12.0, which doesn't count, since the crystal absorbs at or near those wavelengths.", "Sunlight (AM1.5G) offers 27.8 mA/cm² above the band gap of 1.53 eV, of which a film 500 nm thick on a mirror, with no reflection at its front, absorbs 4.1. With only the radiative loss of a perfect absorber with that gap, a film's efficiency would be 4.4%. That is as uncertain as the absorption near the edge.", "The shift exceeds the gap that it corrects, so the strength of the absorption near the edge is uncertain."]}, "run_times": {"this_property": ["HSE06 single point with band energies (9 atoms, 75 k-points, bands at 4 k-points): 30 s on 32 vCPUs (Intel Xeon).", "r²SCAN+rVV10 single point with independent-particle optics, 2 runs (9 atoms, 100 k-points): 64 s (1 k-point for the optics, 13 empty bands) and 9.6 min (58 empty bands, k·p interpolation between the k-points) on 4 vCPUs (Intel Xeon).", "Together these used 59 vCPU-minutes."]}}